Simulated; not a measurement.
{"material": "amorphous SiO₂/largely crystalline HfO₂ with an oxide layer of 50% La and 50% Nb", "family": "dipole layers between amorphous silica and largely crystalline hafnia", "design": {"dopant": "La", "codopant": "Nb", "share": 50}, "added_cations_1e14_per_cm2": {"La": 3.63, "Nb": 3.63}, "method": "Learned potentials made this structure. NEP89 quenched the two films, and PET-MAD relaxed them, and then, with every mass set to 25 u, melted the middle of the stack at 5000 K, held it at 3200 K for 4.5 ps, cooled it to 1400 K in 9 ps and then to 100 K, and relaxed it. r²SCAN at 500 eV (PAW, Γ point, dipole correction) then relaxed it for up to 12 steps, towards 0.12 eV/Å. Atoms tagged 0 stayed where the potentials put them, and those tagged 2 moved as one body. The undoped stacks' and crystalline oxides' values were calculated beforehand in the DFT code, with the same PAW files. A threshold shift is the vacuum step of a blank, which is the same stack with a layer of HfO₂, less this stack's.", "check_against_measurements": "This method missed its check: for six elements, differences between mean shifts were 0.32 V off, where 0.25 was allowed and predicting no change gives 0.44. That supports a large change's direction, and not its size. The other quantities are unchecked. No measured shift was compared for Nb.", "limits": "There is no silicon channel, gate metal or fixed charge, and the layer was put at the interface by hand. The potentials have no explicit long-range electrostatics. PET-MAD's energies favour large dipoles more than r²SCAN's do, so it probably exaggerates differences between layers. The slab's free faces can set its gap. The melt's height is fixed by an assumed volume for each oxide, which the added thickness mostly repeats.", "note": "This is one small glass. Its step scatters from glass to glass by 0.6 to 1.2 V, depending on the layer, so only the mean of many is a prediction. A state's shares are as the DFT code divides it among the atoms, and another division would give other shares.", "zero_of_the_shifts": "The blank only adds HfO₂ to HfO₂, which should shift nothing, yet its vacuum step lies 0.26 ± 0.05 V from that of the stack with no layer, for an unknown cause. So the zero of these shifts is unsure by about that much, and those from the blank were mostly more negative than the measured ones.", "threshold_shift_of_all_cells_V": {"mean": -0.347, "standard_error": 0.067, "cells": 127, "mean_from_the_stack_with_no_layer": -0.077}, "r2SCAN": {"vacuum_step_hafnia_less_silica_eV": -1.442, "slab_gap_eV": 3.284, "highest_filled_state_shares": {"Si": 0.0, "O": 0.95, "Hf": 0.04, "La": 0.0, "Nb": 0.0}, "lowest_empty_state_shares": {"Si": 0.02, "O": 0.35, "Hf": 0.02, "La": 0.04, "Nb": 0.58}, "threshold_shift_V": -0.959, "largest_force_left_eV_per_angstrom": 0.119, "dopants": {"La": {"effective_coordination_number": 5.98, "oxygen_bond_angstrom": 2.428, "share_of_its_oxygens_on_Si": 0.26, "share_of_its_oxygens_on_Hf": 0.58}, "Nb": {"effective_coordination_number": 4.6, "oxygen_bond_angstrom": 1.906, "share_of_its_oxygens_on_Si": 0.15, "share_of_its_oxygens_on_Hf": 0.7}}, "Si_O_Si_bridges": 44, "oxygens_on_one_Si": 8, "O_O_bonds": 0}, "structure_from_the_learned_potentials": {"cell_angstrom": [10.5, 10.5, 30.0], "elements": "Si O O O O O Si Si Si O O Si O O O O Si O Si O O Si Si O O O Si O O Si O O Si Si O Si O Si O O Si Si Si O O O O O Si O O O O O O O O O Si O O O Si O Si O Si O O O Si O Hf Hf Hf O O O O O O O O O O O O Hf Hf Hf O O Hf Hf Hf O Hf Hf O Hf Hf O O O O O Hf O O O Hf Hf O Hf O O O Hf O Hf O O O O O O O O Hf O O O O O O Hf Hf Hf O Hf O O O O O La O La O O O Nb O Nb O O O Nb O La O Nb O O O La O O", "tags": "111000101110100101011000000101000111100011001001010100101011011010010101222211222112211111121122212121211122111121112212211112222212212122211122111111111111111111111111", "positions_angstrom": [[8.864, 6.647, 11.19], [9.056, 5.446, 10.104], [3.911, 1.12, 10.746], [1.648, 9.165, 5.842], [3.771, 7.743, 5.464], [7.476, 1.032, 6.105], [3.648, 1.981, 12.121], [8.667, 5.42, 8.518], [2.75, 8.571, 13.818], [0.701, 4.958, 14.797], [8.831, 10.292, 17.597], [5.131, 8.196, 6.251], [6.25, 9.75, 20.253], [7.151, 5.95, 8.398], [3.136, 3.356, 7.407], [5.391, 8.108, 12.431], [9.757, 3.975, 6.495], [9.536, 6.33, 12.664], [4.71, 3.02, 7.379], [4.9, 3.017, 11.726], [1.824, 4.183, 9.737], [0.182, 9.459, 6.458], [2.316, 7.725, 6.16], [6.136, 0.165, 8.127], [9.752, 8.157, 6.12], [8.655, 4.036, 7.684], [6.038, 0.501, 6.567], [9.572, 8.0, 10.693], [9.465, 2.635, 5.69], [1.694, 4.053, 11.372], [4.958, 1.707, 6.441], [1.26, 6.576, 5.741], [10.224, 6.617, 6.305], [4.36, 8.628, 11.285], [1.202, 8.56, 14.241], [5.193, 2.117, 10.376], [5.097, 5.607, 12.756], [5.891, 5.716, 7.409], [1.317, 1.88, 8.708], [0.708, 3.971, 7.212], [6.509, 10.366, 9.669], [3.589, 5.516, 13.379], [0.189, 0.71, 8.867], [9.818, 6.382, 7.877], [7.277, 6.638, 11.507], [0.458, 9.828, 8.034], [9.933, 0.17, 5.742], [6.575, 1.303, 10.439], [9.016, 1.282, 6.458], [2.212, 2.65, 11.959], [6.062, 6.858, 6.235], [10.347, 0.184, 10.351], [9.345, 1.273, 8.079], [4.539, 5.926, 8.3], [3.68, 7.614, 10.181], [2.402, 7.455, 7.77], [8.974, 9.902, 12.417], [9.585, 5.311, 5.567], [9.211, 9.602, 10.88], [2.493, 5.245, 12.157], [4.741, 8.423, 7.822], [3.131, 9.099, 12.302], [2.914, 0.819, 14.879], [5.104, 2.772, 8.923], [6.216, 6.762, 12.716], [5.697, 9.625, 5.744], [1.774, 3.389, 8.278], [0.148, 3.944, 11.948], [5.662, 4.224, 6.809], [5.323, 9.517, 10.358], [3.788, 7.325, 8.577], [7.937, 9.69, 9.862], [4.394, 4.481, 24.096], [7.894, 9.734, 24.115], [6.144, 1.817, 23.0], [7.894, 0.702, 22.722], [6.183, 4.598, 20.583], [3.915, 2.17, 18.818], [6.146, 8.439, 24.484], [4.395, 3.228, 22.512], [7.898, 8.483, 22.529], [7.994, 1.832, 18.871], [1.109, 10.044, 18.912], [6.142, 5.628, 24.529], [6.141, 0.382, 24.536], [3.75, 1.267, 13.544], [9.13, 8.116, 15.575], [8.273, 4.031, 16.753], [4.514, 8.787, 20.421], [4.466, 8.933, 17.06], [4.586, 4.873, 18.686], [4.394, 0.701, 22.714], [0.936, 8.569, 20.35], [0.815, 3.528, 20.349], [4.394, 9.735, 24.111], [0.894, 0.702, 22.715], [0.894, 4.482, 24.102], [9.604, 5.934, 19.198], [4.396, 8.481, 22.528], [6.274, 5.978, 19.142], [7.893, 4.481, 24.1], [9.523, 9.794, 20.365], [2.644, 0.385, 24.532], [2.556, 4.648, 20.209], [6.126, 7.26, 20.876], [2.613, 2.119, 20.92], [2.646, 7.071, 23.009], [9.641, 3.189, 24.475], [9.692, 2.049, 20.806], [6.606, 5.536, 16.775], [2.894, 6.193, 18.749], [9.774, 0.791, 19.06], [9.647, 8.441, 24.485], [7.841, 8.643, 20.45], [9.734, 7.317, 20.851], [2.74, 10.0, 20.869], [7.895, 5.956, 22.716], [9.643, 1.82, 23.004], [7.917, 7.272, 18.921], [9.646, 7.072, 23.01], [2.646, 5.63, 24.53], [8.532, 4.169, 14.573], [2.846, 7.757, 17.091], [1.07, 1.975, 18.868], [2.714, 7.424, 20.647], [2.645, 3.19, 24.467], [0.89, 3.229, 22.518], [9.645, 0.384, 24.536], [2.644, 1.818, 22.998], [7.894, 3.229, 22.515], [4.742, 7.479, 18.737], [9.644, 5.63, 24.53], [0.896, 5.954, 22.716], [9.197, 5.914, 16.844], [0.895, 8.48, 22.528], [7.801, 3.195, 20.396], [0.894, 9.736, 24.111], [6.145, 7.072, 23.008], [6.143, 3.187, 24.469], [4.411, 3.426, 20.356], [9.595, 4.622, 20.745], [0.298, 4.417, 18.559], [4.396, 5.954, 22.711], [2.644, 8.442, 24.482], [7.034, 6.785, 14.131], [9.776, 10.184, 14.463], [9.559, 2.534, 16.734], [0.879, 7.017, 16.124], [5.74, 0.101, 17.059], [3.343, 1.718, 16.143], [3.44, 9.654, 15.005], [7.371, 0.904, 16.937], [2.44, 5.109, 17.13], [7.595, 7.074, 15.909], [7.819, 0.655, 15.208], [6.227, 8.162, 16.442], [7.927, 4.583, 18.778], [9.936, 4.729, 13.532], [6.699, 2.781, 16.667], [1.228, 3.106, 16.639], [6.062, 2.159, 20.893], [2.653, 0.784, 19.434], [0.835, 7.101, 18.809], [1.312, 0.973, 14.799], [3.875, 9.918, 18.71], [4.6, 3.778, 16.483], [3.588, 4.407, 14.519], [3.25, 7.021, 14.036]]}, "structure_after_r2SCAN": {"cell_angstrom": [10.5, 10.5, 30.0], "elements": "Si O O O O O Si Si Si O O Si O O O O Si O Si O O Si Si O O O Si O O Si O O Si Si O Si O Si O O Si Si Si O O O O O Si O O O O O O O O O Si O O O Si O Si O Si O O O Si O Hf Hf Hf O O O O O O O O O O O O Hf Hf Hf O O Hf Hf Hf O Hf Hf O Hf Hf O O O O O Hf O O O Hf Hf O Hf O O O Hf O Hf O O O O O O O O Hf O O O O O O Hf Hf Hf O Hf O O O O O La O La O O O Nb O Nb O O O Nb O La O Nb O O O La O O", "tags": "111000101110100101011000000101000111100011001001010100101011011010010101222211222112211111121122212121211122111121112212211112222212212122211122111111111111111111111111", "positions_angstrom": [[8.851, 6.704, 11.119], [9.032, 5.451, 10.097], [3.905, 1.145, 10.675], [1.648, 9.165, 5.842], [3.771, 7.743, 5.464], [7.476, 1.032, 6.105], [3.642, 2.003, 12.051], [8.667, 5.42, 8.518], [2.635, 8.521, 13.602], [0.548, 4.691, 14.462], [8.783, 10.158, 17.016], [5.131, 8.196, 6.251], [6.174, 9.514, 19.773], [7.151, 5.95, 8.398], [3.136, 3.356, 7.407], [5.353, 8.2, 12.433], [9.757, 3.975, 6.495], [9.461, 6.284, 12.587], [4.71, 3.02, 7.379], [4.927, 3.003, 11.706], [1.846, 4.22, 9.666], [0.182, 9.459, 6.458], [2.316, 7.725, 6.16], [6.136, 0.165, 8.127], [9.752, 8.157, 6.12], [8.655, 4.036, 7.684], [6.038, 0.501, 6.567], [9.633, 8.013, 10.629], [9.465, 2.635, 5.69], [1.632, 4.041, 11.265], [4.958, 1.707, 6.441], [1.26, 6.576, 5.741], [10.224, 6.617, 6.305], [4.352, 8.675, 11.232], [1.09, 8.475, 13.994], [5.224, 2.108, 10.358], [5.004, 5.702, 12.364], [5.891, 5.716, 7.409], [1.317, 1.88, 8.708], [0.708, 3.971, 7.212], [6.541, 10.365, 9.65], [3.546, 5.535, 13.085], [0.189, 0.71, 8.867], [9.818, 6.382, 7.877], [7.252, 6.82, 11.342], [0.458, 9.828, 8.034], [9.933, 0.17, 5.742], [6.606, 1.298, 10.43], [9.016, 1.282, 6.458], [2.216, 2.697, 11.92], [6.062, 6.858, 6.235], [10.35, 0.195, 10.351], [9.345, 1.273, 8.079], [4.539, 5.926, 8.3], [3.703, 7.611, 10.168], [2.402, 7.455, 7.77], [8.884, 9.86, 12.348], [9.585, 5.311, 5.567], [9.218, 9.594, 10.831], [2.349, 5.309, 11.978], [4.741, 8.423, 7.822], [3.058, 9.135, 12.148], [2.842, 0.708, 14.671], [5.104, 2.772, 8.923], [6.166, 6.815, 12.536], [5.697, 9.625, 5.744], [1.774, 3.389, 8.278], [0.054, 3.831, 11.672], [5.662, 4.224, 6.809], [5.34, 9.537, 10.321], [3.788, 7.325, 8.577], [7.968, 9.674, 9.779], [4.318, 4.252, 23.635], [7.818, 9.504, 23.653], [6.068, 1.587, 22.538], [7.818, 0.472, 22.26], [6.116, 4.365, 20.135], [3.9, 1.919, 18.449], [6.07, 8.21, 24.022], [4.319, 2.998, 22.05], [7.822, 8.253, 22.067], [7.891, 1.593, 18.42], [1.034, 9.824, 18.434], [6.066, 5.399, 24.067], [6.065, 0.153, 24.074], [3.762, 1.209, 13.425], [9.08, 7.957, 15.345], [8.17, 3.798, 16.344], [4.435, 8.567, 19.981], [4.387, 8.712, 16.672], [4.483, 4.662, 18.296], [4.318, 0.471, 22.253], [0.837, 8.367, 19.88], [0.74, 3.297, 19.914], [4.318, 9.506, 23.65], [0.818, 0.472, 22.253], [0.818, 4.253, 23.64], [9.525, 5.695, 18.782], [4.32, 8.251, 22.066], [6.196, 5.743, 18.685], [7.817, 4.251, 23.638], [9.418, 9.561, 19.817], [2.568, 0.156, 24.071], [2.464, 4.424, 19.782], [6.074, 7.03, 20.419], [2.508, 1.898, 20.473], [2.57, 6.841, 22.547], [9.565, 2.96, 24.013], [9.616, 1.812, 20.328], [6.501, 5.341, 16.47], [2.811, 5.995, 18.347], [9.696, 0.587, 18.555], [9.571, 8.212, 24.023], [7.755, 8.399, 19.986], [9.63, 7.107, 20.398], [2.634, 9.796, 20.43], [7.819, 5.727, 22.255], [9.567, 1.59, 22.542], [7.845, 7.06, 18.412], [9.57, 6.843, 22.548], [2.57, 5.4, 24.068], [8.328, 3.938, 14.203], [2.742, 7.562, 16.724], [1.003, 1.759, 18.411], [2.625, 7.22, 20.194], [2.569, 2.96, 24.005], [0.814, 2.999, 22.056], [9.569, 0.155, 24.074], [2.568, 1.589, 22.536], [7.818, 3.0, 22.053], [4.652, 7.244, 18.327], [9.568, 5.4, 24.068], [0.82, 5.724, 22.254], [9.121, 5.671, 16.454], [0.819, 8.25, 22.066], [7.718, 2.953, 19.95], [0.818, 9.506, 23.649], [6.069, 6.842, 22.546], [6.067, 2.958, 24.007], [4.338, 3.209, 19.927], [9.541, 4.408, 20.339], [0.214, 4.192, 18.134], [4.32, 5.725, 22.249], [2.568, 8.212, 24.02], [6.96, 6.623, 13.938], [9.678, 10.114, 14.415], [9.444, 2.299, 16.29], [0.812, 6.806, 15.746], [5.55, -0.069, 16.598], [3.191, 1.609, 15.948], [3.33, 9.562, 14.793], [7.187, 0.724, 16.52], [2.359, 4.928, 16.717], [7.576, 6.917, 15.706], [7.588, 0.572, 14.781], [6.197, 8.004, 16.199], [7.873, 4.348, 18.374], [9.747, 4.555, 13.23], [6.576, 2.603, 16.301], [1.125, 2.954, 16.232], [5.997, 1.924, 20.444], [2.581, 0.577, 18.988], [0.738, 6.881, 18.379], [1.253, 0.866, 14.498], [3.792, 9.69, 18.297], [4.529, 3.658, 16.098], [3.61, 4.358, 14.144], [3.19, 6.992, 13.818]]}, "run_times": ["melt and quench of 2 cells with the learned potential PET-MAD, 64 runs (168 atoms): 2,417 to 5,120 s each on 4 vCPUs (AMD EPYC, Intel Xeon).", "r²SCAN relaxation, 127 runs (168 atoms): 125 to 1,059 s each on 16 vCPUs (AMD EPYC, Intel Xeon).", "HSE06 single point, 4 runs (168 atoms): 414 to 1,059 s each on 16 vCPUs (AMD EPYC, Intel Xeon)."]}